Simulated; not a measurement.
{"formula": "Ba2SrCo2O6", "space_group": "R-3m", "property": "band gap", "method": {"name": "HSE06, without phonons or spin–orbit coupling", "program": "dft", "known_error": "In our tests on 44 magnetic insulators of 3d metals, HSE06 missed the measured gap, mostly an edge of absorption, by 0.7 eV on average, and was usually too wide."}, "notes": ["Whether the gap is direct is judged in the zone of the magnetic cell, which is twice as large as the crystal's primitive cell and folds its bands.", "Excitations within a partly filled d shell can absorb light far below this gap.", "The remaining notes are on the crystal's structure and ground state.", "r²SCAN+U can choose the wrong magnetic order, or give one to a crystal that really has none."], "values": {"band_gap_eV": 3.6, "gap_type": "direct", "least_direct_gap_eV": 3.6, "sizes_of_the_largest_moments_within_atomic_spheres_μB": {"Co": 2.77, "O": 0.29}}, "structure": {"cell": {"a": 6.043, "c": 18.739}, "sites": [["Ba", "6c", 0, 0, 0.205], ["Sr", "3a", 0, 0, 0], ["Co", "6c", 0, 0, 0.4224], ["O", "18h", 0.1652, 0.8348, 0.0937]], "relaxed_in": "r²SCAN+U (U = 2.3 eV on Co)", "starting_structure": "a calculated one from the Alexandria database"}, "ground_state": {"method": "r²SCAN+U", "program": "dft", "energy_above_hull_meV_per_atom": 80, "band_gap_eV": 2.33, "magnetic_order": "antiferromagnetic"}, "run_times": {"this_property": ["HSE06 single point with band energies (22 atoms, 18 k-points, bands at 9 k-points, spin-polarised): 91 s on 16 vCPUs (AMD EPYC)."]}}